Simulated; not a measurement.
{"series": "recombinative desorption, as the site's atoms change (reaction: F* + H* → HF(g); crystal: Si; face: (001)-2×1; cover of the other sites: none; site: the two atoms of one dimer)", "what_changes": "the site's atoms", "about": "These values are gathered from the members' own records, and the series may have further members that aren't given here. A pair of members is compared in the methods that have both. The methods disagree on it if two put it in opposite orders, each by more than any stated margin, and it's otherwise too close to tell if one is within that margin. Signs are counted likewise. A percentage is null where the mean size is within the margin. Agreement between methods doesn't show that they're right.", "quantities": [{"quantity": "the largest rise on the whole way from the reactants to the products, any desorption included, in eV", "methods_and_checks": ["Plane-wave PAW DFT on slabs in the DFT code, with no zero-point terms. A learned potential proposed the structures, r²SCAN+rVV10 converged them, and any other method is a single point on those. This sort of step missed our check against measurements. Against 6 measured barriers to the desorption of H₂ from Si, Ge and diamond, and of HCl and HBr from Ge, with zero-point terms added and the lowest of our mechanisms for each, r²SCAN+rVV10 was off by 0.33 eV on average (15% of their mean size), and too high in 4. On the same structures the error was 0.34 eV (15%) in HSE06-D3(BJ), 0.43 eV (19%) in rev-vdW-DF2, 0.49 eV (21%) in RPBE. Of 8 differences over 0.3 eV between those cases, r²SCAN+rVV10 had the right sign in 8, and was off by 0.63 eV (39%) on average. Most of the references rest on desorption peaks with an assumed prefactor, and are uncertain by about 15%. The largest misses, on diamond, are each for one mechanism. RPBE has no dispersion term, so can put a state that dispersion binds, as it does a large adsorbed molecule, far too high. The methods' agreement is therefore also counted without it."], "members": [{"member": "at the two atoms of one dimer (Ge–F and Ge–H)", "r²SCAN+rVV10": 1.71, "HSE06-D3(BJ)": 1.76, "rev-vdW-DF2": 1.51, "RPBE": 1.57}, {"member": "at the two atoms of one dimer (Si–F and Si–H)", "note": "No saddle was found. Its own record lists a doubt.", "r²SCAN+rVV10": 3.11, "HSE06-D3(BJ)": 2.89, "rev-vdW-DF2": 2.81, "RPBE": 2.53}], "agreement": {"margin": 0.03, "all methods but RPBE": {"on_each_member's_sign": {"agree": 2, "disagree": 0}, "on_each_pair's_order": {"agree": 1, "disagree": 0}}, "all methods": {"on_each_member's_sign": {"agree": 2, "disagree": 0}, "on_each_pair's_order": {"agree": 1, "disagree": 0}}, "HSE06-D3(BJ) against r²SCAN+rVV10": {"on_each_member's_sign": {"agree": 2, "disagree": 0}, "on_each_pair's_order": {"agree": 1, "disagree": 0}, "mean_difference": -0.085, "mean_absolute_difference_as_percent_of_the_mean_size": 5.6, "mean_absolute_difference_in_changes_between_members_as_percent_of_their_mean_size": 19.3}, "rev-vdW-DF2 against r²SCAN+rVV10": {"on_each_member's_sign": {"agree": 2, "disagree": 0}, "on_each_pair's_order": {"agree": 1, "disagree": 0}, "mean_difference": -0.25, "mean_absolute_difference_as_percent_of_the_mean_size": 10.4, "mean_absolute_difference_in_changes_between_members_as_percent_of_their_mean_size": 7.1}, "RPBE against r²SCAN+rVV10": {"on_each_member's_sign": {"agree": 2, "disagree": 0}, "on_each_pair's_order": {"agree": 1, "disagree": 0}, "mean_difference": -0.36, "mean_absolute_difference_as_percent_of_the_mean_size": 14.9, "mean_absolute_difference_in_changes_between_members_as_percent_of_their_mean_size": 31.4}}}, {"quantity": "the reaction energy, in eV", "methods_and_checks": ["Plane-wave PAW DFT on slabs in the DFT code, with no zero-point terms. A learned potential proposed the structures, r²SCAN+rVV10 converged them, and any other method is a single point on those. This sort of step missed our check against measurements. Against 6 measured barriers to the desorption of H₂ from Si, Ge and diamond, and of HCl and HBr from Ge, with zero-point terms added and the lowest of our mechanisms for each, r²SCAN+rVV10 was off by 0.33 eV on average (15% of their mean size), and too high in 4. On the same structures the error was 0.34 eV (15%) in HSE06-D3(BJ), 0.43 eV (19%) in rev-vdW-DF2, 0.49 eV (21%) in RPBE. Of 8 differences over 0.3 eV between those cases, r²SCAN+rVV10 had the right sign in 8, and was off by 0.63 eV (39%) on average. Most of the references rest on desorption peaks with an assumed prefactor, and are uncertain by about 15%. The largest misses, on diamond, are each for one mechanism. RPBE has no dispersion term, so can put a state that dispersion binds, as it does a large adsorbed molecule, far too high. The methods' agreement is therefore also counted without it."], "members": [{"member": "at the two atoms of one dimer (Ge–F and Ge–H)", "r²SCAN+rVV10": 1.65, "HSE06-D3(BJ)": 1.45, "rev-vdW-DF2": 1.31, "RPBE": 1.07}, {"member": "at the two atoms of one dimer (Si–F and Si–H)", "note": "Its own record lists a doubt.", "r²SCAN+rVV10": 3.11, "HSE06-D3(BJ)": 2.89, "rev-vdW-DF2": 2.81, "RPBE": 2.53}], "agreement": {"margin": 0.03, "all methods but RPBE": {"on_each_member's_sign": {"agree": 2, "disagree": 0}, "on_each_pair's_order": {"agree": 1, "disagree": 0}}, "all methods": {"on_each_member's_sign": {"agree": 2, "disagree": 0}, "on_each_pair's_order": {"agree": 1, "disagree": 0}}, "HSE06-D3(BJ) against r²SCAN+rVV10": {"on_each_member's_sign": {"agree": 2, "disagree": 0}, "on_each_pair's_order": {"agree": 1, "disagree": 0}, "mean_difference": -0.21, "mean_absolute_difference_as_percent_of_the_mean_size": 8.8, "mean_absolute_difference_in_changes_between_members_as_percent_of_their_mean_size": 1.4}, "rev-vdW-DF2 against r²SCAN+rVV10": {"on_each_member's_sign": {"agree": 2, "disagree": 0}, "on_each_pair's_order": {"agree": 1, "disagree": 0}, "mean_difference": -0.32, "mean_absolute_difference_as_percent_of_the_mean_size": 13.4, "mean_absolute_difference_in_changes_between_members_as_percent_of_their_mean_size": 2.7}, "RPBE against r²SCAN+rVV10": {"on_each_member's_sign": {"agree": 2, "disagree": 0}, "on_each_pair's_order": {"agree": 1, "disagree": 0}, "mean_difference": -0.58, "mean_absolute_difference_as_percent_of_the_mean_size": 24.4, "mean_absolute_difference_in_changes_between_members_as_percent_of_their_mean_size": 0.0}}}]}